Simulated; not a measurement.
{"formula": "PbMn2I6", "space_group": "C2/m", "property": "relaxed structure and formation energy", "method": {"name": "r²SCAN+U+rVV10 (U = 1.7 eV on Mn)", "program": "dft", "known_error": "On oxides and halides with a U in our tests, it missed measured formation enthalpies by 0.03 eV per atom and volumes by 2% on average. Its competing phases and elements may have used any of our builds. Put on one zero, their energies agreed within 0.13 meV per atom in nine of ten, but about one magnetic run in fifty ended in another state."}, "notes": ["A learned potential took the relaxation's first steps, and DFT finished it. No distortion of lower symmetry was looked for, except any that an order of spins or orbitals brings, so the crystal may be unstable against one.", "The values with spin–orbit coupling rest on a further run, with no atom moved and the spins started along c. All the others leave it out. In our tests on four compounds of Pb, formation energies lay 0.12 eV per atom below measured enthalpies on average without the coupling, and 0.03 below with it.", "The hull is built from a list of measured and predicted phases of these elements, in the same method. Most of those were relaxed by a learned potential and then loosely by DFT, which in a few left the potential's cell as it was.", "The energies of the metals with a U, and of O₂, F₂ and Cl₂, each have a shift that is fitted to measured formation enthalpies.", "A label such as I1 counts that element's sites, in the structure's order.", "The formation energy is relative to fcc Pb, Mn's fitted energy and solid I₂.", "Our list of phases has no other structure of this formula, so none was compared.", "Its gap is called direct or indirect in the zone of the magnetic cell, which is twice as large as the crystal's primitive cell and folds its bands.", "In our tests on five chlorides and bromides, the gap in r²SCAN with a U was up to 1.5 eV too narrow.", "With spin–orbit coupling a gap in r²SCAN+U+rVV10 is usually too narrow, so it needn't be nearer the real one than the gap without.", "r²SCAN+U+rVV10 can choose the wrong magnetic order, or give one to a crystal that really has none."], "caution": "Some of these results are doubtful; see the notes after them.", "values": {"formation_energy_eV_per_atom": -0.794, "energy_above_hull_meV_per_atom": 15, "band_gap_eV": 2.93, "gap_is_direct": false, "least_direct_gap_eV": 3.04, "density_g_per_cm3": 5.36, "volume_Å3_per_atom": 37.14, "magnetic_order": "antiferromagnetic", "kind_of_order_is_decided_in_this_method": true, "net_moment_μB_per_formula_unit": 0.0, "formation_energy_with_spin_orbit_eV_per_atom": -0.753, "band_gap_with_spin_orbit_eV": 2.43, "dimensions_of_bonding": 2, "is_polar": false, "nearest_neighbours_Å": {"Mn–I": 2.92, "Pb–I": 3.2}, "neighbours": {"Pb": "6 I at 3.20 Å [PbI₆ octahedron, angles 83 to 97°]", "Mn": "6 I (2 at 2.92 and 4 at 2.95 Å) [MnI₆ octahedron]", "I1": "2 Mn at 2.95 Å and 1 Pb at 3.20 Å", "I2": "3 Mn (1 at 2.92 and 2 at 2.95 Å)", "I3": "1 Mn at 2.92 Å and 2 Pb at 3.20 Å"}, "lowest_mixture_of_other_formulas": [{"formula": "MnI2", "space_group": "P-3m1", "share_of_atoms": 0.667, "formation_energy_eV_per_atom": -0.848, "structure_is_from": "the Materials Project"}, {"formula": "PbI2", "space_group": "P6_3mc", "share_of_atoms": 0.333, "formation_energy_eV_per_atom": -0.732, "structure_is_from": "the Materials Project"}], "energy_above_that_mixture_meV_per_atom": 15}, "structure": {"cell": {"a": 18.371, "b": 4.25, "c": 8.753, "beta": 102.01}, "sites": [["Pb", "2a", 0, 0, 0], ["Mn", "4i", 0.3306, 0, 0.6588], ["I", "4i", 0.1775, 0, 0.1118], ["I", "4i", 0.1685, 0, 0.5738], ["I", "4i", 0.4934, 0, 0.7248]], "relaxed_in": "r²SCAN+U+rVV10 (U = 1.7 eV on Mn)", "before_relaxation": {"source": "a guess, made by putting other elements into another crystal's structure, and relaxing or resizing it with learned potentials", "space_group": "C2/m", "cell": {"a": 19.996, "b": 4.301, "c": 9.331, "beta": 107.84}, "sites": [["Pb", "2a", 0, 0, 0], ["Mn", "4i", 0.3291, 0, 0.6578], ["I", "4i", 0.1698, 0, 0.124], ["I", "4i", 0.1769, 0, 0.5619], ["I", "4i", 0.4823, 0, 0.7335]]}}, "notes_on_the_results": {"notes": ["Through its 6 I, Pb shares edges with 2 Pb and 4 Mn. Through its 6 I, Mn shares edges with 2 Pb and 4 Mn.", "The strongest bonds, judged by their lengths, form layers, and the shortest contact between those is I–I at 3.99 Å.", "Occupations of the d shells' natural orbitals, out of 1 for each spin, with U = 1.7 eV on Mn: Mn, majority 1.00 × 5 and minority 0.11 × 2, 0.02 × 3.", "Its band edges weren't searched for again with spin–orbit coupling, so its gap with that may be too wide."]}, "run_times": {"relaxation_and_ground_state": ["The learned potential PET-OMat, first guess at the structure, which DFT may not use (9 atoms): 11 s on 4 vCPUs (AMD EPYC).", "r²SCAN+U+rVV10 single point, 12 runs (spin-polarised): from 9 s (9 atoms, 24 k-points, light settings) to 33 s (9 atoms, 24 k-points) on 4 vCPUs (Intel Xeon), summing to 4.1 min.", "r²SCAN+U+rVV10 single point, 10 runs (spin-polarised, light settings): from 8 s (18 atoms, 40 k-points) to 62 s (36 atoms, 32 k-points) on 16 vCPUs, summing to 3.2 min.", "r²SCAN+U+rVV10 relaxation, 5 runs (spin-polarised): from 17 s (9 atoms, 36 k-points, 2 steps) to 38 s (18 atoms, 72 k-points, 2 steps) on 16 vCPUs (Intel Xeon), summing to 2.1 min.", "r²SCAN+U+rVV10 single point with band energies, 3 runs (18 atoms, spin-polarised): from 22 s (15 k-points, bands at 14 k-points) to 96 s (72 k-points, bands at 65 k-points) on 16 vCPUs (Intel Xeon), summing to 3.5 min.", "r²SCAN+U+rVV10+SOC single point with band energies (18 atoms, 15 k-points, bands at 14 k-points): 58 s on 16 vCPUs (Intel Xeon).", "Together these used 2.9 vCPU-hours."]}}